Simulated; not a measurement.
{"title": "On fluorinated α-Al₂O₃(0001), with 15.3 F per nm², one Al atom takes 1 NMe₂ in exchange for the surface's halide", "sort": "ligand exchange", "process": "A model of a step in thermal atomic layer etching. Materials and reagents are varied systematically, so this pair needn't be a known or workable etch.", "surface": "fluorinated α-Al₂O₃(0001), with 15.3 F per nm². The reacting atom is one of the top Al atoms, chosen for its bonds to F. It starts with 3 O and 3 F as neighbours, of which no F is terminal.", "notation": "Each energy is that of its equation's right side less the left, so it's negative where energy is released. What isn't in square brackets is a gas. NMe₂ is dimethylamide.", "series": [{"series": "On fluorides and fluorinated surfaces, a metal atom takes 1 NMe₂ in exchange for the surface's halide", "what_changes": "the surface", "here": "fluorinated α-Al₂O₃(0001), with 15.3 F per nm²"}, {"series": "On surfaces of Al₂O₃ that end in a halide, a metal atom takes 1 NMe₂ in exchange for the surface's halide", "what_changes": "the face or the site", "here": "fluorinated α-Al₂O₃(0001), with 15.3 F per nm²"}, {"series": "On fluorinated α-Al₂O₃(0001), with 15.3 F per nm², one Al atom takes 1 of an anionic ligand in exchange for the surface's halide", "what_changes": "the ligand", "here": "NMe₂"}, {"series": "On fluorinated α-Al₂O₃(0001), with 15.3 F per nm², one Al atom takes one NMe₂ after another", "what_changes": "their number", "here": 1}], "method": {"slab": "The slab was cut from the bulk crystal, with 4 Al–O₃–Al layers, of which the lowest is held. Each outer Al and its three O were replaced by three F. Its back has the same ending, which is held too. For this record DFT relaxed all but the 28 held atoms of the slab's 126 (Al₄₂O₄₂F₄₂), in a periodic cell of 12.58 by 12.58 Å at 120° (1.37 nm²) that is 25 Å high.", "dft": "Plane-wave PAW DFT in our DFT code, with a cutoff of 570 eV (around which the plane waves fade out), the Γ point alone, Gaussian smearing of 0.02 eV and a dipole correction. Each gas is one molecule in a box, at the same cutoff. Structures were converged on r²SCAN+rVV10's own forces, to 0.03 eV/Å unless a doubt says otherwise, by our optimiser, in which a learned potential only chooses the next point. Each energy is then a single point with a search for lower electronic states, magnetic ones included. The values in HSE06-D3(BJ), rev-vdW-DF2, RPBE and ωB97M-V are such single points on r²SCAN+rVV10's structures, and not those methods' own minima or saddles. RPBE has no dispersion term, so can put a state that dispersion binds, as it does a large adsorbed molecule, far too high.", "search": "Each changed surface was searched with the potential PET-MAD-S 1.6, learned from r²SCAN without spin, with D3(BJ) added, in 144 to 480 relaxations from random starts, short hot dynamics, ligands placed anew and hops of anions. Only forms in which every ligand is whole and bonded to the reacting atom, and no other metal atom has moved by over 1.6 Å, were counted. Those counts include a deeper search, from new starts and with more moves of anions, for the surface without its Al atom and 3 F. The vacancy was also searched without the limit on moves, which gained 0.1 eV at most. Molecules' shapes and spins were searched with the learned potential OrbMol-v2. DFT relaxed the lowest one or few of each, and its own lowest is given. A lower form may exist."}, "known_errors": ["This sort missed our check against the temperatures at which chlorosilanes and TiCl₄ begin to etch fluoride powders, which tests only an order. Over 17 cases, the energy of an atom's whole removal from one flat face in r²SCAN+rVV10 put 28 of 38 like pairs (74%) in the measured order, where the mark was 75% and chance gives 50%. Those cases rest on seven slabs, and no other ligand or sort of surface was tested.", "A search with twice the effort and another seed led DFT to a form of one of the changed surfaces over 0.1 eV lower in 11 of 46 repeated cases (by up to 1.33 eV). Those repeats were made without any deeper search. On halides, slabs with 1.5 to 2.1 times the atoms changed 12 cases' energies by 0.076 eV on average (2.1% of their mean size), and by at most 0.22. VASP, on the same structures and where it found the same total moments, changed 26 cases' energies by 0.035 eV on average (1.3% of their mean size), and by at most 0.18. A finer k-mesh changed 24 cases' energies by 0.007 eV on average (0.2% of their mean size), and by at most 0.08.", "With two or more ligands on the atom, one search alone can miss a far lower form. ", "Molecules and crystals passed our check of the changes between like cases, against measured or tabulated enthalpies, which include the vibrations that these energies lack. r²SCAN+rVV10's mean errors, with their shares of the enthalpies' mean size, were 0.17 eV (5%) for 19 sublimations of halides, 0.10 eV (9%) for 13 gaseous dimers and adducts, 0.31 eV (33%) for 9 gas reactions that each exchange two to four F for Cl (half of it from InF₃ alone) and 0.33 eV (35%) for 4 reactions that form gaseous acetylacetonates. In the first two groups its values mostly lie above the enthalpies. On r²SCAN+rVV10's structures the four shares were 4, 8, 50 and 52% in HSE06-D3(BJ); 11, 10, 39 and 46% in rev-vdW-DF2; 43, 42, 41 and 53% in RPBE; 4, 5, 35 and 24% in ωB97M-V.", "Energies are electronic ones, extrapolated to no smearing, with no zero-point, thermal or entropy terms and no spin–orbit coupling. They hold for this slab and coverage, and the slab's size wasn't varied for this case.", "These are differences between minima. No barrier was calculated, nor any decomposition of the ligands, and each gas is the one written molecule, though some would condense or form larger ones."], "doubts": ["Its metal atoms are sixfold, under a closed layer of bridging F, so it's probably far less reactive than a rough fluorinated surface."], "values": [{"quantity": "energy to take up the last ligand from its acid", "definition": "[the starting surface] + HNMe₂ → [the surface with 1 NMe₂ on its Al atom and 1 F fewer] + HF", "eV": {"r²SCAN+rVV10": 2.0, "HSE06-D3(BJ)": 1.82, "rev-vdW-DF2": 1.97, "RPBE": 2.78, "ωB97M-V": 1.87}, "agreement": "The 4 methods with dispersion agree on the sign, and span 0.18 eV, or 9% of r²SCAN+rVV10's value. RPBE, without dispersion, has the same sign as r²SCAN+rVV10."}, {"quantity": "energy for the atom to leave with its ligands", "definition": "[the surface with 1 NMe₂ on its Al atom and 1 F fewer] → [the surface without its Al atom and 3 F] + AlF₂(NMe₂)", "eV": {"r²SCAN+rVV10": 3.75, "HSE06-D3(BJ)": 3.61, "rev-vdW-DF2": 2.88, "RPBE": 0.59, "ωB97M-V": 3.67}, "agreement": "The 4 methods with dispersion agree on the sign, and span 0.87 eV, or 23% of r²SCAN+rVV10's value. RPBE, without dispersion, has the same sign as r²SCAN+rVV10."}, {"quantity": "energy for the atom to leave as its plain halide", "definition": "[the starting surface] → [the surface without its Al atom and 3 F] + AlF₃", "eV": {"r²SCAN+rVV10": 4.86, "HSE06-D3(BJ)": 4.6, "rev-vdW-DF2": 4.01, "RPBE": 2.45, "ωB97M-V": 4.67}, "agreement": "The 4 methods with dispersion agree on the sign, and span 0.85 eV, or 17% of r²SCAN+rVV10's value. RPBE, without dispersion, has the same sign as r²SCAN+rVV10."}, {"quantity": "energy of the whole removal from this site", "definition": "[the starting surface] + HNMe₂ → [the surface without its Al atom and 3 F] + AlF₂(NMe₂) + HF", "eV": {"r²SCAN+rVV10": 5.75, "HSE06-D3(BJ)": 5.43, "rev-vdW-DF2": 4.85, "RPBE": 3.37, "ωB97M-V": 5.53}, "agreement": "The 4 methods with dispersion agree on the sign, and span 0.90 eV, or 16% of r²SCAN+rVV10's value. RPBE, without dispersion, has the same sign as r²SCAN+rVV10."}, {"quantity": "dimerisation energy of the product", "definition": "2 AlF₂(NMe₂) → (AlF₂(NMe₂))₂", "eV": {"r²SCAN+rVV10": -3.12, "HSE06-D3(BJ)": -2.99, "rev-vdW-DF2": -2.79, "RPBE": -2.22, "ωB97M-V": -3.02}, "agreement": "The 4 methods with dispersion agree on the sign, and span 0.33 eV, or 11% of r²SCAN+rVV10's value. RPBE, without dispersion, has the same sign as r²SCAN+rVV10."}, {"quantity": "energy to take up the last ligand from another reagent", "definition": "[the starting surface] + Ga(NMe₂)₃ → [the surface with 1 NMe₂ on its Al atom and 1 F fewer] + GaF(NMe₂)₂", "eV": {"r²SCAN+rVV10": 1.27, "HSE06-D3(BJ)": 1.14, "rev-vdW-DF2": 1.28, "RPBE": 1.87, "ωB97M-V": 1.17}, "agreement": "The 4 methods with dispersion agree on the sign, and span 0.14 eV, or 11% of r²SCAN+rVV10's value. RPBE, without dispersion, has the same sign as r²SCAN+rVV10."}, {"quantity": "energy of the whole removal from this site by that reagent", "definition": "[the starting surface] + Ga(NMe₂)₃ → [the surface without its Al atom and 3 F] + AlF₂(NMe₂) + GaF(NMe₂)₂", "eV": {"r²SCAN+rVV10": 5.01, "HSE06-D3(BJ)": 4.75, "rev-vdW-DF2": 4.16, "RPBE": 2.46, "ωB97M-V": 4.84}, "agreement": "The 4 methods with dispersion agree on the sign, and span 0.85 eV, or 17% of r²SCAN+rVV10's value. RPBE, without dispersion, has the same sign as r²SCAN+rVV10."}], "states": {"about": "All of these are r²SCAN+rVV10's, unless a key names another method. An atom's number is its place in the cell, and a bonded neighbour is any atom within about 1.3 times the sum of the covalent radii. A slab's gap and edges are those of the whole thin slab at its k-points, surface states and underside included, so they aren't the material's own. Where a molecule has no bound empty level, its LUMO is a state of its box. The dipole is the whole cell's, and is positive where its positive end is on top. Numbers differ from state to state. Positions are those of the reacting atom, its ligands and their bonded neighbours, or of the atoms around a vacancy, with the vacuum along +z.", "each": [{"state": "the starting surface", "formula": "Al₄₂O₄₂F₄₂", "bonded_neighbours_Å": {"Al104": "F113 1.76, F116 1.76, F120 1.76, O79 1.92, O74 1.92, O73 1.92"}, "bonds_that_tie_it_to_the_surface_Å": {"Al104": [1.76, 1.76, 1.76, 1.92, 1.92, 1.92]}, "bader_charges_e": {"Al104": 2.62}, "gap_eV": {"r²SCAN+rVV10": 7.71, "HSE06-D3(BJ)": 8.7}, "band_edges_from_the_vacuum_eV": {"r²SCAN+rVV10": {"highest_filled": -9.32, "lowest_empty": -1.61}, "HSE06-D3(BJ)": {"highest_filled": -10.19, "lowest_empty": -1.5}}, "dipole_e_Å": -0.04, "positions_Å": "O73 1.11 0.96 10.24; O74 0.28 -1.44 10.24; O79 -1.39 0.48 10.24; Al104 0.00 0.00 11.48; F113 1.52 -0.31 12.31; F116 -1.03 -1.15 12.31; F120 -0.49 1.47 12.31"}, {"state": "the surface with 1 NMe₂ on its Al atom and 1 F fewer", "formula": "Al₄₂C₂H₆NO₄₂F₄₁", "bonded_neighbours_Å": {"Al104": "F119 1.77, F115 1.78, N126 1.90, O73 1.95, O74 1.95, O79 1.98"}, "bonds_that_tie_it_to_the_surface_Å": {"Al104": [1.77, 1.78, 1.95, 1.95, 1.98]}, "ligands'_bonds_to_metal_atoms_Å": ["NMe₂: N126–Al95 2.04, N126–Al104 1.90"], "rise_from_its_starting_place_Å": 0.11, "bader_charges_e": {"Al104": 2.59, "N126": -1.54, "sum over the ligands": -0.77}, "gap_eV": {"r²SCAN+rVV10": 5.74, "HSE06-D3(BJ)": 6.64}, "band_edges_from_the_vacuum_eV": {"r²SCAN+rVV10": {"highest_filled": -6.98, "lowest_empty": -1.24}, "HSE06-D3(BJ)": {"highest_filled": -7.74, "lowest_empty": -1.1}}, "dipole_e_Å": 0.24, "positions_Å": "O73 1.11 0.97 10.32; O74 0.30 -1.44 10.32; O79 -1.40 0.47 10.24; Al95 2.67 0.54 11.33; Al104 -0.02 0.01 11.59; F115 -1.12 -1.18 12.31; F119 -0.61 1.53 12.29; N126 1.42 -0.05 12.83; C127 1.25 0.91 13.98; C128 1.69 -1.31 13.53; H129 1.00 1.91 13.68; H130 2.18 0.93 14.55; H131 0.45 0.53 14.62; H132 1.84 -2.11 12.84; H133 0.86 -1.57 14.19; H134 2.59 -1.20 14.14"}, {"state": "HNMe₂", "formula": "C₂H₇N", "bonded_neighbours_Å": {"H1": "N2 1.01"}, "bader_charges_e": {"H1": 0.34, "N2": -1.03}}, {"state": "HF", "formula": "HF", "bonded_neighbours_Å": {"H1": "F2 0.92"}, "bader_charges_e": {"H1": 0.72, "F2": -0.72}}, {"state": "the surface without its Al atom and 3 F", "formula": "Al₄₁O₄₂F₃₉", "bonded_neighbours_Å": {"O74": "Al96 1.75, Al70 1.79, Al62 1.88", "O79": "Al92 1.75, Al69 1.79, Al62 1.88", "O73": "Al95 1.75, Al67 1.79, Al62 1.88", "Al96": "O74 1.75, O78 1.82, O83 1.86, F112 1.85, F118 1.86", "Al92": "O79 1.75, O76 1.82, O82 1.86, F106 1.85, F116 1.86", "Al95": "O73 1.75, O81 1.82, O88 1.86, F115 1.85, F111 1.86", "F116": "Al103 1.78, Al92 1.86", "F111": "Al99 1.78, Al95 1.86"}, "gap_eV": {"r²SCAN+rVV10": 6.72, "HSE06-D3(BJ)": 7.78}, "dipole_e_Å": 0.28, "positions_Å": "O73 7.45 11.89 10.23; O74 6.58 9.39 10.23; O79 4.84 11.39 10.23; Al92 4.46 12.93 10.98; Al95 8.96 11.46 10.98; Al96 5.44 8.29 10.98; F111 8.82 12.80 12.26; F116 3.37 12.13 12.26"}, {"state": "AlF₂(NMe₂)", "formula": "AlC₂H₆NF₂", "bonded_neighbours_Å": {"Al1": "F2 1.64, F3 1.64, N4 1.75"}, "bader_charges_e": {"Al1": 2.54, "F2": -0.88, "F3": -0.88, "N4": -1.55}, "homo_lumo_gap_eV": {"r²SCAN+rVV10": 4.54, "HSE06-D3(BJ)": 5.19}, "positions_Å": "Al1 7.34 8.30 8.03; F2 6.17 8.47 9.17; F3 6.91 8.30 6.44; N4 9.01 8.14 8.49; C5 10.10 7.99 7.54; C6 9.47 8.13 9.87; H7 9.72 8.00 6.52; H8 10.64 7.04 7.70; H9 10.83 8.80 7.64; H10 10.18 8.95 10.06; H11 9.99 7.19 10.11; H12 8.63 8.24 10.56"}, {"state": "AlF₃", "formula": "AlF₃", "bonded_neighbours_Å": {"Al1": "F4 1.63, F3 1.63, F2 1.63"}, "bader_charges_e": {"Al1": 2.6, "F4": -0.87}}, {"state": "(AlF₂(NMe₂))₂", "formula": "Al₂C₄H₁₂N₂F₄", "bonded_neighbours_Å": {"Al1": "F3 1.65, F2 1.65, N16 1.93, N4 1.93", "Al13": "F15 1.65, F14 1.65, N4 1.93, N16 1.93"}, "bader_charges_e": {"Al1": 2.56, "Al13": 2.56, "F15": -0.88, "N16": -1.57}}, {"state": "Ga(NMe₂)₃", "formula": "GaC₆H₁₈N₃", "bonded_neighbours_Å": {"Ga1": "N11 1.81, N20 1.81, N2 1.81"}, "bader_charges_e": {"Ga1": 1.65, "N20": -1.27}}, {"state": "GaF(NMe₂)₂", "formula": "GaC₄H₁₂N₂F", "bonded_neighbours_Å": {"Ga1": "F2 1.76, N3 1.79, N12 1.79"}, "bader_charges_e": {"Ga1": 1.75, "F2": -0.75, "N12": -1.28}}]}, "run_times": ["r²SCAN+rVV10 relaxation in our DFT code, with the learned potential PET-MAD choosing the steps, 4 runs (122 to 134 atoms): 31 to 69 s each on 16 vCPUs (AMD EPYC, Intel Xeon).", "r²SCAN+rVV10 single point in our DFT code, with a search for lower electronic states, 4 runs (122 to 134 atoms): 44 to 200 s each on 16 vCPUs (AMD EPYC, Intel Xeon).", "search for low forms with the learned potential PET-MAD and D3(BJ), 5 runs (122 to 134 atoms): 1,647 to 4,270 s each on 16 vCPUs (AMD EPYC, Intel Xeon).", "search for low forms with the learned potential PET-MAD and D3(BJ) (126 atoms): 1,660 s on 32 vCPUs (Intel Xeon).", "rev-vdW-DF2 single point in our DFT code, with a search for lower electronic states, 4 runs (122 to 134 atoms): 33 to 85 s each on 16 vCPUs (AMD EPYC, AMD EPYC 9755, Intel Xeon).", "RPBE single point in our DFT code, with a search for lower electronic states, 4 runs (122 to 134 atoms): 27 to 39 s each on 16 vCPUs (AMD EPYC).", "HSE06-D3(BJ) single point in our DFT code, with a search for lower electronic states, 3 runs (122 to 126 atoms): 11 to 13 s each on one H200.", "ωB97M-V single point in our DFT code, with a search for lower electronic states, 3 runs (122 to 126 atoms): 25 to 26 s each on one H200.", "HSE06-D3(BJ) single point in our DFT code, with a search for lower electronic states (134 atoms): 590 s on 16 vCPUs (AMD EPYC 9755).", "ωB97M-V single point in our DFT code, with a search for lower electronic states (134 atoms): 1,278 s on 16 vCPUs (Intel Xeon).", "search for a molecule's low forms with the learned potential OrbMol-v2, 7 runs (2 to 28 atoms): 16 to 105 s each on 8 vCPUs (AMD EPYC, Intel Xeon).", "r²SCAN+rVV10 relaxation of a molecule in our DFT code, with the learned potential OrbMol-v2 choosing the steps, 7 runs (2 to 28 atoms): 12 to 39 s each on 16 vCPUs (AMD EPYC).", "r²SCAN+rVV10 single point of a molecule in our DFT code, with a search for lower electronic states, 4 runs (2 to 12 atoms): 29 to 39 s each on 8 vCPUs (AMD EPYC).", "rev-vdW-DF2 single point of a molecule in our DFT code, with a search for lower electronic states, 4 runs (2 to 12 atoms): 18 to 26 s each on 8 vCPUs (AMD EPYC).", "RPBE single point of a molecule in our DFT code, with a search for lower electronic states, 4 runs (2 to 12 atoms): 9 to 16 s each on 8 vCPUs (AMD EPYC).", "HSE06-D3(BJ) single point of a molecule in our DFT code, with a search for lower electronic states, 3 runs (2 to 10 atoms): 19 to 29 s each on 8 vCPUs (AMD EPYC).", "ωB97M-V single point of a molecule in our DFT code, with a search for lower electronic states, 3 runs (2 to 10 atoms): 63 to 83 s each on 8 vCPUs (AMD EPYC).", "HSE06-D3(BJ) single point of a molecule in our DFT code, with a search for lower electronic states, 4 runs (12 to 28 atoms): 10 to 15 s each on one H200.", "ωB97M-V single point of a molecule in our DFT code, with a search for lower electronic states, 3 runs (12 to 28 atoms): 15 to 29 s each on one H200.", "r²SCAN+rVV10 single point of a molecule in our DFT code, with a search for lower electronic states, 3 runs (20 to 28 atoms): 35 to 44 s each on 16 vCPUs (AMD EPYC).", "rev-vdW-DF2 single point of a molecule in our DFT code, with a search for lower electronic states, 3 runs (20 to 28 atoms): 24 to 39 s each on 16 vCPUs (AMD EPYC, Intel Xeon).", "RPBE single point of a molecule in our DFT code, with a search for lower electronic states, 3 runs (20 to 28 atoms): 14 to 16 s each on 16 vCPUs (AMD EPYC).", "ωB97M-V single point of a molecule in our DFT code, with a search for lower electronic states (24 atoms): 20 s on one H100."]}